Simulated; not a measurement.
{"formula": "KMgP", "space_group": "P4/nmm", "property": "lattice thermal conductivity", "of": {"temperature_K": 300}, "method": {"name": "the phonons' Boltzmann equation with three-phonon, four-phonon and isotope scattering, and wave-like tunnelling between branches, on forces from r²SCAN", "program": "The DFT code, phono3py 4.13 and FourPhonon 1.3, with our own scripts for the force constants", "known_error": "In our test of r²SCAN near 300 K on 44 crystals that are bonded in three dimensions, it lay typically 13% above single crystals' measured values and 50% above polycrystals', and one in ten was off by a factor of 2."}, "notes": ["The crystal is taken as perfectly ordered, and any mixing of its elements on one kind of site, as in a solid solution, would usually lower the conductivity, and greatly if their masses differ widely.", "The conductivity is a mean over directions, for the perfect lattice as it is at 0 K, whether or not that survives to this temperature.", "The force constants were fitted to the forces in 108 randomly displaced supercells, with Born charges found by perturbation theory with r²SCAN.", "The strongest bonds set the cubic forces' share, which says little of a loosely held atom.", "The carriers' medians are weighted by the heat that each mode carries, and that of the free path needn't be the product of the other two. These medians follow whichever modes still carry the heat, so more scattering can raise them.", "The carriers' speed along a direction is only its part that way, and the figures that name no direction are of the mean.", "Branches are counted from the lowest at each wavevector.", "The phonons' mesh has 2,025 wavevectors, and a listed mode's share of the heat is that of all its equivalent wavevectors together. The modes nearest Γ also stand for the longer waves that the mesh misses, so their shares, and those of the lowest frequencies, depend on the mesh.", "Tunnelling between branches is in the conductivity, and is left out of the shares of the heat and of the medians.", "The grains' walls are taken to scatter every phonon. The values by axis within one grain include tunnelling.", "Wavevectors q are in the reciprocal axes of the conventional cell.", "The remaining notes are on the crystal's structure and ground state.", "The gap in r²SCAN is typically 20 to 30% too narrow, by our tests."], "values": {"conductivity_W_per_m_K": 4.7, "conductivity_by_axis_W_per_m_K": {"a": 6.0, "b": 6.0, "c": 2.2}, "isotopically_pure_conductivity_W_per_m_K": 4.8, "conductivity_in_100_nm_grains_W_per_m_K": 3.5, "conductivity_by_axis_within_one_100_nm_grain_W_per_m_K": {"a": 4.4, "b": 4.4, "c": 1.5}, "frequency_below_which_heat_is_carried_in_100_nm_grains_cm-1": {"50%": 89, "90%": 232}, "percent_of_heat_by_the_lowest_three_branches_in_100_nm_grains": 55, "lattice_thermal_diffusivity_mm2_per_s": 3.1, "isochoric_heat_capacity_MJ_per_m3_K": 1.53, "heat_carriers": {"median_free_path_nm": 23, "median_speed_km_per_s": 2.9, "median_lifetime_ps": 6.8, "percent_of_heat_capacity_that_carries_half_the_heat": 2.0}, "heat_carriers_along_the_best_direction": {"median_speed_km_per_s": 2.2, "median_lifetime_ps": 6.5, "percent_of_heat_capacity_that_carries_half_the_heat": 1.4}, "heat_carriers_along_the_worst_direction": {"median_speed_km_per_s": 1.7, "median_lifetime_ps": 9.1, "percent_of_heat_capacity_that_carries_half_the_heat": 0.6}, "frequency_below_which_heat_is_carried_cm-1": {"50%": 70, "90%": 214}, "percent_of_heat_by_frequency_cm-1": {"0 to 50": 35, "50 to 100": 31, "100 to 150": 15, "150 to 200": 8, "200 to 250": 6, "250 to 300": 4, "over 300": 2}, "percent_of_heat_by_branch": {"1": 21, "2": 21, "3": 23, "4": 2, "5": 4, "6": 3, "7 to 18": 25}, "modes_that_carry_the_most_heat": [{"branch": 3, "at": "q = (1/15, 0, 0)", "equivalent_wavevectors": 4, "frequency_cm-1": 31, "speed_km_per_s": 6.0, "lifetime_ps": 51, "percent_of_heat": 4.2}, {"branch": 3, "at": "q = (1/15, 0, 1/9)", "equivalent_wavevectors": 8, "frequency_cm-1": 37, "speed_km_per_s": 5.5, "lifetime_ps": 28, "percent_of_heat": 3.2}, {"branch": 2, "at": "q = (1/15, 0, 1/9)", "equivalent_wavevectors": 8, "frequency_cm-1": 24, "speed_km_per_s": 3.6, "lifetime_ps": 35, "percent_of_heat": 1.7}, {"branch": 3, "at": "q = (1/15, 1/15, 1/9)", "equivalent_wavevectors": 8, "frequency_cm-1": 47, "speed_km_per_s": 5.5, "lifetime_ps": 16, "percent_of_heat": 1.6}, {"branch": 2, "at": "q = (1/15, 0, 0)", "equivalent_wavevectors": 4, "frequency_cm-1": 20, "speed_km_per_s": 3.9, "lifetime_ps": 47, "percent_of_heat": 1.6}, {"branch": 3, "at": "q = (1/15, 1/15, 0)", "equivalent_wavevectors": 4, "frequency_cm-1": 43, "speed_km_per_s": 5.8, "lifetime_ps": 25, "percent_of_heat": 1.6}, {"branch": 2, "at": "q = (1/15, 1/15, 1/9)", "equivalent_wavevectors": 8, "frequency_cm-1": 32, "speed_km_per_s": 3.8, "lifetime_ps": 31, "percent_of_heat": 1.5}, {"branch": 1, "at": "q = (1/15, 0, 1/9)", "equivalent_wavevectors": 8, "frequency_cm-1": 22, "speed_km_per_s": 3.1, "lifetime_ps": 41, "percent_of_heat": 1.4}], "heat_capacity_weighted_anharmonic_linewidth_percent_of_frequency": 1.4, "cubic_forces_at_classical_thermal_displacements_percent_of_harmonic": 18, "four_phonon_percent_of_heat_carrying_phonons_scattering": 9, "tunnelling_percent_of_conductivity": 2}, "structure": {"origin_choice": 2, "cell": {"a": 4.448, "c": 7.562}, "sites": [["K", "2c", 0.25, 0.25, 0.3602], ["Mg", "2a", 0.75, 0.25, 0], ["P", "2c", 0.25, 0.25, 0.8151]], "relaxed_in": "r²SCAN", "starting_structure": "a calculated one from the Materials Project"}, "ground_state": {"method": "r²SCAN", "program": "dft", "energy_above_hull_meV_per_atom": 0, "magnetic_order": "none"}, "notes_on_the_results": {"notes": ["The conductivity would be 11% higher without four-phonon scattering, and 2% lower in the relaxation-time approximation.", "Our own correction for the longest sound waves, which phono3py's mesh samples poorly, gives 8% of the conductivity.", "By the fitted force constants, the lowest optical mode at Γ is 108 cm⁻¹, moving the atoms mostly perpendicular to c, with 99% of its kinetic energy on K; and the lowest mode of the waves that double the cell, at Z, is 44 cm⁻¹, moving the atoms mostly perpendicular to c, with 41% of its kinetic energy on P, 33% on Mg and 26% on K. A mode can be low because its atoms are heavy, so these shares needn't show which atom is held most loosely.", "A separate calculation of its harmonic spectrum, by frozen waves, found no imaginary mode at its own wavevectors."]}, "run_times": {"this_property": ["Drawing of randomly displaced supercells: 1 s on 4 vCPUs (AMD EPYC).", "r²SCAN single point, 108 runs: from 7 s (18 atoms, 12 k-points) to 21 s (30 atoms, 12 k-points) on 4 vCPUs, summing to 24 min.", "r²SCAN single point, 4 runs (30 atoms): from 8 s (16 k-points) to 13 s (3×3×3 k-mesh) on 16 vCPUs (AMD EPYC), summing to 41 s.", "r²SCAN DFPT permittivity and Born charges with their ground state (6 atoms, 100 k-points, further k-points of its own for the field's response): 24 s on 4 vCPUs (Intel Xeon).", "phono3py and FourPhonon, phonon Boltzmann transport with three-phonon scattering and randomly sampled four-phonon processes, after a fit of force constants to given forces (6 atoms, 2,025 three-phonon q-points): 3.8 min on 16 vCPUs (AMD EPYC).", "Together these used 2.8 vCPU-hours."]}}